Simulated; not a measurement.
{"formula": "Ba2Ca2BiSbSe", "space_group": "I4mm", "property": "refractive index and optical absorption", "method": {"name": "r²SCAN+rVV10 by independent particles, moved to HSE06's gap, without excitons, local fields, phonons or spin–orbit coupling", "program": "dft", "known_error": "In our test on PbTe, whose gap spin–orbit coupling nearly closes, this method falsely made it a solar cell of 28% efficiency."}, "notes": ["If p, d or f levels of Bi and Sb form a band edge, spin–orbit coupling mixes them, which can shrink the spread between polarisations.", "The onsets share the error of HSE06's gap. In our tests on 56 compounds of Tl, Pb or Bi, HSE06 without spin–orbit coupling missed the measured gap by 0.5 eV on average, and was usually too wide.", "Coordinates of k are in the reciprocal axes of the conventional cell.", "The remaining notes are on the crystal's structure and ground state.", "The ground state's two gaps alone don't show whether spin–orbit coupling has inverted the bands.", "Without spin–orbit coupling, the gap in r²SCAN+rVV10 of a compound of Pb, Bi or Po can be far wider than the real one, as it is in PbTe and Bi₂Te₃.", "With spin–orbit coupling a gap in r²SCAN+rVV10 is usually too narrow, unless the bands are inverted, so it needn't be nearer the real one than the gap without."], "caution": "Some of these results are doubtful; see the notes after them.", "structure": {"cell": {"a": 5.356, "c": 18.148}, "sites": [["Ba", "2a", 0, 0, 0], ["Ba", "2a", 0, 0, 0.3531], ["Ca", "4b", 0, 0.5, 0.1739], ["Bi", "2a", 0, 0, 0.8029], ["Sb", "2a", 0, 0, 0.5504], ["Se", "2a", 0, 0, 0.1766]], "relaxed_in": "r²SCAN+rVV10", "starting_structure": "a calculated one from the Open Quantum Materials Database"}, "values": {"refractive_index_at_long_wavelengths": 3.02, "electronic_permittivity": 9.14, "refractive_index_at_589_nm": 3.84, "refractive_index_at_589_nm_by_polarisation": {"across c": 3.88, "along c": 3.81}, "birefringence_at_long_wavelengths": 0.167, "birefringence_at_589_nm": 0.066, "abbe_number": null, "onset_of_direct_absorption_at_1_per_μm_eV": 1.04, "onset_above_band_gap_eV": 0.07, "onset_of_direct_absorption_at_10_per_μm_eV": 1.85, "direct_absorption_at_589_nm_per_μm": 21, "efficiency_of_an_ideal_solar_cell_0.5_μm_thick_by_direct_absorption_percent": 28.4}, "ground_state": {"method": "r²SCAN+rVV10", "program": "dft", "energy_above_hull_meV_per_atom": 55, "magnetic_order": "none"}, "notes_on_the_results": {"notes": ["Spin–orbit coupling takes much of HSE06's gap, so this spectrum, which lacks it, may be far from the real one.", "Every transition is moved up by 0.21 eV, which makes the least direct gap 1.01 eV, as in HSE06. The band gap in HSE06 is 0.97 eV, and without phonons nothing is absorbed between the two.", "The transition across r²SCAN+rVV10's least direct gap, at the zone-boundary point k = (0, 0, 1), is allowed: its Kane energy 2|p|²/m is 2.29 eV, as a mean over polarisations (3.4 across c and 0.00 along c). That is summed over the 2 transitions within about 0.03 eV of the lowest.", "Some polarisation reaches 1 per μm at 1.03 eV, and at 1.47 eV all of them do, a spread of 0.45 eV. By axis, it is first reached at 1.03 eV across c and 1.47 eV along c.", "Up to 8 eV, the mean ε₂, smoothed by 0.1 eV, has a peak of 10 at 3.7 eV.", "Light of 589 nm lies above the direct gap, so the index there is the real part of a complex one, which we haven't tested and which can change fast with the wavelength. The mean index doesn't rise from 656 nm to 486, where it is 3.78 and 3.17, so it has no Abbe number.", "Sunlight (AM1.5G) offers 49.9 mA/cm² above the band gap of 0.97 eV, of which a film 500 nm thick on a mirror, with no reflection at its front, absorbs 45.3. With only the radiative loss of a perfect absorber with that gap, a film's efficiency would be 28.4%.", "Spin–orbit coupling, which is left out, narrows the least direct gap by 0.45 eV, and may move the onsets by as much. A solar cell's efficiency could be far from this one.", "Spin–orbit coupling may invert these bands, which would make this spectrum's edge false."]}, "run_times": {"this_property": ["HSE06 single point with band energies (7 atoms, 75 k-points, bands at 2 k-points): 23 s on 16 vCPUs (AMD EPYC).", "r²SCAN+rVV10 single point with independent-particle optics (7 atoms, 147 k-points, 108 bands, k·p interpolation between the k-points): 48 s on 4 vCPUs (AMD EPYC).", "r²SCAN+rVV10 single point with independent-particle optics (7 atoms, 147 k-points, 1 k-point for the optics, 33 empty bands): 34 s on 4 vCPUs (AMD EPYC).", "Together these used 12 vCPU-minutes."]}}